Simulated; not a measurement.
{"formula": "YbFeTeO6", "space_group": "P-31c", "property": "Bader charges", "method": {"name": "r²SCAN+U (U = 2.5 eV on Fe), with Bader's analysis of the density", "program": "our DFT code", "known_error": "In our tests on over 100 crystals, our DFT code's and VASP's mean charges of an element differed by 0.01 e in the median, and by about 0.3 e at most, in perchlorates, where our DFT code's match a calculation with all the electrons."}, "notes": ["A Bader charge is not an oxidation state: in a salt it's usually smaller, and in an alloy it also counts how the atoms share the space.", "Our own script averages the atoms' charges, and gives any maximum of the density on a bond between two like atoms of a non-metal or metalloid to those atoms.", "The values leave out spin–orbit coupling.", "The remaining notes are on the crystal's structure and ground state.", "r²SCAN binds trivalent Yb too weakly, by about 0.6 eV for each Yb atom beyond its usual error, and divalent YbCl₂ by 0.4, in our tests against measurement. It also puts Yb's filled 4f levels too high, which narrows the gap of a compound of divalent Yb or closes it.", "Beside the open 4f shell of trivalent Ce, Eu or Yb, the gap in r²SCAN+U usually opens at the 4f levels, and was 4 to 8 times too narrow in our tests on five oxides.", "r²SCAN+U can choose the wrong magnetic order, or give one to a crystal that really has none."], "values": {"mean_charges_e": {"Yb": 2.27, "Fe": 1.95, "Te": 3.46, "O": -1.28}, "mean_basin_volumes_Å3": {"Yb": 12.7, "Fe": 7.5, "Te": 8.3, "O": 13.5}}, "structure": {"cell": {"a": 5.156, "c": 9.512}, "sites": [["Yb", "2b", 0, 0, 0], ["Fe", "2c", "1/3", "2/3", 0.25], ["Te", "2d", "2/3", "1/3", 0.25], ["O", "12i", 0.0141, 0.3656, 0.6375]], "relaxed_in": "r²SCAN+U (U = 2.5 eV on Fe)", "starting_structure": "a guess, made by putting other elements into another crystal's structure, and relaxing or resizing it with learned potentials"}, "ground_state": {"method": "r²SCAN+U", "program": "our DFT code", "energy_above_hull_meV_per_atom": 2, "magnetic_order": "ferrimagnetic"}, "run_times": {"this_property": ["Our DFT code, r²SCAN+U single point with Bader charges (18 atoms, 256 k-points, spin-polarised): 75 s on 16 vCPUs (Intel Xeon)."]}}